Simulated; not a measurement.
{"material": "amorphous TiO₂ on monolayer MoTe₂", "family": "amorphous insulators on monolayer channels", "design": {"channel": "MoTe2", "host": "Ti", "guest": null, "share": 0.4, "nitrogen": 0}, "what": "band alignment of amorphous TiO₂ and monolayer MoTe₂, as the mean of 16 stacks", "method": "A stack is periodic, with one perfect trigonal prismatic sheet of 12 formula units between the two faces of a film of the insulator. The film was melted and quenched alone by the learned potential PET-MAD, with every mass set to 25 u, and four hydrogens on each face, which extra anions balance (two H₂O in an oxide). Restraints kept it within 21 Å, the anions apart, and each hydrogen on an anion near its face. That potential, with D3's dispersion, laid the sheet on the film and set the stack's height. Then r²SCAN+rVV10 relaxed its atoms for up to about eight steps at Γ, and r²SCAN at one other k-point lined up the sheet and the film's middle by the potentials at their atoms. The insulator's edges are medians over 6 cells of the glass alone, which PET-MAD quenched and r²SCAN relaxed. They are from PBE0 with 1/ε∞ of exact exchange, in one snapshot of PET-MAD's zero-point and 300 K vibrations. The sheet is cut from the 2H crystal, as r²SCAN+rVV10 relaxes that. Its edges are the free sheet's in HSE06, each moved as spin–orbit coupling moves r²SCAN's. The code is our DFT code, but for the crystal, the spin–orbit shifts and the glass's ε∞, which are VASP's. VASP is version 6.6.1, in our patched build r9 for the channel, and our patched build r10 for the permittivity. Stacks and cells of the glass are tested by their structures, with limits of our own, and those that fail are left out of the means. A stack fails if its film flew apart in the melt, if its film is polarised, if it holds a molecule of N₂, or if it partly crystallised. A cell of the glass fails for either of the last two reasons, and also counts as partly crystallised if neighbouring cations' bond-order vectors q₆ overlap by over 0.5 on average. One with a bond between two anions is also run in r²SCAN on 2×2×2 k-points, and fails unless it has a gap of at least 0.5 eV there. Any that fail several tests are counted under only one. The method's own check against measurements was made without these tests. A film counts as polarised if its ions' formal charges, such as −2 for O, add up to a dipole of over 15 e Å, or if its potential varies by over 1 eV with depth. That potential is r²SCAN's at the atoms, less the bulk glass's, averaged over each of six layers 3 Å deep, and without the part that the two surfaces share in the median of this design's films. In 4 of the 6 cells of the glass that count, the conduction edge passes over a different number of empty levels in the snapshot than at rest, so its shift with the vibrations is partly a change of level. PET-MAD gives forces in two ways, as the gradient of its energy and by a quicker direct prediction, which needn't agree with it. The glass alone was quenched with the gradient. The stacks, and the glasses in the method's own check against measurements, were quenched with the direct forces. The optical permittivity is from r²SCAN in VASP.", "check_against_measurements": {"summary": "This method failed its check, against 20 barriers for holes by photoemission on MoS₂ and WS₂ of one or more layers. A change of insulator was 1.31 eV off (root mean square), where 0.5 was allowed and predicting no change gives 1.28. The values were 1.0 eV off, and the worst, one each of TiO₂ and ZnO, 2.5 eV. Three changes of channel on silica were 0.95 eV off, against 0.57. Six conduction edges by internal photoemission were from 0.4 eV too low to 1.4 eV too high. These figures are from before hydrogen was tethered to the anions in the melt. The channel's gap, which the barrier for electrons subtracts, is unchecked, as are the density, the permittivity and the bonds.", "properties": {}}, "caveats": ["A stack has a gap if r²SCAN gives it over 0.3 eV at its one k-point. The others are averaged in, and the mean is unsound if they are the majority.", "By our own rule, a cell is partly crystallised if its cations' strongest Bragg peak is over half a perfect crystal's. Glassy ones have 0.15 to 0.4 of it, and some lie between.", "The hybrid's gaps of these glasses can miss those of real films by about 2 eV either way. Silica's is 9.9 eV against a measured 8.9 (Afanas'ev and Stesmans, 2000).", "The quick quench leaves defects in some films, such as molecules of water, or silicon with under four anions."], "caution": "Some of these results are doubtful; see the notes after them.", "percent_of_stacks_with_a_gap": 81.25, "channel_gap_ev": 1.373, "values": {"electron_barrier_ev": -0.154, "hole_barrier_ev": 3.598, "insulator_gap_ev": 4.817, "density_g_cm3": 3.211, "optical_permittivity": 4.547}, "standard_errors_of_sampling": {"electron_barrier_ev": 0.066, "hole_barrier_ev": 0.081, "insulator_gap_ev": 0.05, "density_g_cm3": 0.07, "optical_permittivity": 0.113}, "standard_deviation_between_stacks_ev": 0.242, "with_the_glass_edges_from": {"r2scan": {"electron_barrier_ev": -0.9, "hole_barrier_ev": 2.846}, "hse06": {"electron_barrier_ev": -0.357, "hole_barrier_ev": 3.484}, "dielectric_dependent_pbe0_at_rest": {"electron_barrier_ev": -0.104, "hole_barrier_ev": 3.718}}, "tests_of_the_structures": {"stacks": {"calculated": 16, "passed": 16}, "cells_of_the_glass": {"calculated": 6, "passed": 6}}, "estimate_for_four_sheets": {"how": "No such stack was calculated. Four free sheets' edges are placed by the potentials at their outermost sheet's atoms, in the monolayer's line-up. They are from a 6×6 k-mesh, which can widen the gap by about 0.1 eV.", "electron_barrier_ev": -0.134, "hole_barrier_ev": 3.591, "channel_gap_ev": 1.36}, "definitions": "The barrier for holes is the channel's valence edge less the insulator's, and that for electrons is the insulator's conduction edge less the channel's. By our own rule, the glass's valence edge passes over one filled level for every 20 anions, which in oxides usually puts it 0.2 to 0.7 eV under the highest, and with nitrogen can put it further. Its conduction edge passes over up to as many empty levels that are spread over fewer than ten atoms.", "notes_on_the_results": {"caveats": ["The barriers rest on the dipoles of the film's faces, which the potential and the assumed amount of hydrogen set, and the standard errors leave that out. The potential feels no long-range field, and nothing keeps a film unpolarised. So a stack's barriers are for the film's middle, between faces whose own can differ by up to 1 eV in the stacks that count. An insulator that is grown on a sheet may meet it quite differently, and its screening of the sheet's gap isn't included."]}, "run_times": ["r²SCAN and HSE06 on the channel in our DFT code, 2 runs (3 to 12 atoms): 17 to 235 s each on 16 vCPUs (AMD EPYC, Intel Xeon).", "melt and quench of the film with PET-MAD, 16 runs (153 atoms): 1,891 to 3,538 s each on 4 vCPUs (AMD EPYC).", "relaxation of the sheet on the film with PET-MAD and D3, 16 runs (189 atoms): 398 to 730 s each on 4 vCPUs (AMD EPYC, Intel Xeon).", "r²SCAN+rVV10 relaxation of the stack in our DFT code, 16 runs (189 atoms): 118 to 312 s each on 16 vCPUs (AMD EPYC, Intel Xeon).", "melt, quench and vibrations of the glass with PET-MAD, on its energy's gradient, 6 runs (105 atoms): 2,261 to 3,244 s each on 4 vCPUs (Intel Xeon).", "r²SCAN relaxation of the glass in our DFT code, 6 runs (105 atoms): 160 to 539 s each on 16 vCPUs (AMD EPYC).", "levels of the glass in our DFT code, once with HSE06 and twice with dielectric-dependent PBE0, 6 runs (105 atoms): 272 to 1,364 s each on 16 vCPUs (AMD EPYC, Intel Xeon)."]}